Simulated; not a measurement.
{"formula": "Na3Cr3MoO8", "space_group": "C2/m", "property": "relaxed structure and formation energy", "method": {"name": "r²SCAN+U (U = 1 eV on Cr and 2.7 eV on Mo)", "program": "dft", "known_error": "On oxides and halides with a U in our tests, it missed measured formation enthalpies by 0.03 eV per atom and volumes by 1% on average. Its competing phases and elements may have used any of our builds. Put on one zero, their energies agreed within 0.13 meV per atom in nine of ten, but about one magnetic run in fifty ended in another state."}, "notes": ["A learned potential took the relaxation's first steps, and DFT finished it. No distortion of lower symmetry was looked for, except any that an order of spins or orbitals brings, so the crystal may be unstable against one.", "The hull is built from a list of measured and predicted phases of these elements, in the same method. Most of those were relaxed by a learned potential and then loosely by DFT, which in a few left the potential's cell as it was.", "The energies of the metals with a U, and of O₂, F₂ and Cl₂, each have a shift that is fitted to measured formation enthalpies.", "A label such as Na1 counts that element's sites, in the structure's order.", "The formation energy is relative to bcc Na, Cr's fitted energy, Mo's fitted energy and O₂'s fitted energy.", "Our list of phases has no other structure of this formula, so none was compared.", "Its gap is called direct or indirect in the zone of the magnetic cell, which is twice as large as the crystal's primitive cell and folds its bands.", "The gap in r²SCAN+U may be too narrow, but a U on Mo or W can also open a gap in a crystal that is really a metal.", "r²SCAN+U can choose the wrong magnetic order, or give one to a crystal that really has none."], "caution": "Some of these results are doubtful; see the notes after them.", "structure": {"cell": {"a": 10.462, "b": 5.945, "c": 6.432, "beta": 122.82}, "sites": [["Na", "2a", 0, 0, 0], ["Na", "4e", 0.25, 0.25, 0], ["Cr", "2d", 0, 0.5, 0.5], ["Cr", "4f", 0.25, 0.25, 0.5], ["Mo", "2c", 0, 0, 0.5], ["O", "4i", 0.2366, 0, 0.6964], ["O", "4i", 0.2699, 0, 0.3049], ["O", "8j", 0.0199, 0.2489, 0.3072]], "relaxed_in": "r²SCAN+U (U = 1 eV on Cr and 2.7 eV on Mo)", "before_relaxation": {"source": "a calculated one from the Alexandria database", "space_group": "C2/m", "cell": {"a": 10.711, "b": 6.08, "c": 6.543, "beta": 123.02}, "sites": [["Na", "2a", 0, 0, 0], ["Na", "4e", 0.25, 0.25, 0], ["Cr", "2d", 0, 0.5, 0.5], ["Cr", "4f", 0.25, 0.25, 0.5], ["Mo", "2c", 0, 0, 0.5], ["O", "4i", 0.2345, 0, 0.6934], ["O", "4i", 0.2706, 0, 0.3068], ["O", "8j", 0.0203, 0.2481, 0.308]]}}, "values": {"formation_energy_eV_per_atom": -2.177, "energy_above_hull_meV_per_atom": 52, "band_gap_eV": 1.47, "gap_is_direct": false, "least_direct_gap_eV": 1.5, "density_g_per_cm3": 4.44, "volume_Å3_per_atom": 11.21, "magnetic_order": "antiferromagnetic", "kind_of_order_is_decided_in_this_method": true, "net_moment_μB_per_formula_unit": 0.0, "dimensions_of_bonding": 3, "is_polar": false, "nearest_neighbours_Å": {"Cr–O": 2.0, "Mo–O": 2.01, "Na–O": 2.38}, "neighbours": {"Na1 and Na2": "6 O at 2.38 to 2.41 Å [NaO₆ octahedron, angles 77 to 103°]", "Cr1 and Cr2": "6 O at 2.00 to 2.03 Å [CrO₆ octahedron, angles 84 to 96°]", "Mo": "6 O (4 at 2.01 and 2 at 2.08 Å) [MoO₆ octahedron, angles 84 to 96°]", "O1 and O3": "2 Cr at 2.00 to 2.02 Å, 1 Mo at 2.01 to 2.08 Å and 2 Na at 2.39 to 2.41 Å", "O2": "3 Cr (1 at 2.02 and 2 at 2.03 Å) and 3 Na (2 at 2.38 and 1 at 2.41 Å)"}, "shortest_distances_of_other_pairs_Å": {"Na–Na": 2.97, "Cr–Cr": 2.97, "Cr–Mo": 2.97, "Na–Cr": 3.21, "Na–Mo": 3.21}, "lowest_mixture_of_other_formulas": [{"formula": "NaCrO2", "space_group": "R-3m", "share_of_atoms": 0.8, "formation_energy_eV_per_atom": -2.273, "structure_is_from": "the Materials Project"}, {"formula": "MoO2", "space_group": "P4_2/mnm", "share_of_atoms": 0.2, "formation_energy_eV_per_atom": -2.052, "structure_is_from": "the Materials Project"}], "energy_above_that_mixture_meV_per_atom": 52}, "notes_on_the_results": {"notes": ["Through its 6 O, each Na shares edges with 4 Na, 4 Cr and 2 Mo, and corners with 6 Cr. Through its 6 O, each Cr shares edges with 4 Na, 4 Cr and 2 Mo, and corners with 6 Na. Through its 6 O, Mo shares edges with 6 Na and 6 Cr.", "In rougher runs, whose k-points may differ, another magnetic order lies only 2.3 meV per Cr or Mo atom above the one that is given, and has a gap in r²SCAN+U that is about 0.4 eV narrower.", "In its magnetic order, a distortion shifts atoms by up to 0.02 Å, which is averaged out in the structure that is given.", "Occupations of the d shells' natural orbitals, out of 1 for each spin, with U = 1 eV on Cr and 2.7 eV on Mo: Cr1, majority 0.99, 0.98 × 2, 0.31 × 2 and minority 0.24 × 2, 0.10, 0.09 × 2; Cr2, majority 0.98 × 3, 0.32, 0.30 and minority 0.24, 0.23, 0.10, 0.09, 0.08; Mo, majority 0.98 × 2, 0.39, 0.35, 0.26 and minority 0.34 × 2, 0.21, 0.18, 0.17.", "The electrons with a U may settle in several states, and this is the lowest that a search found in this cell."]}, "run_times": {"relaxation_and_ground_state": ["The learned potential PET-OMat, first guess at the structure, which DFT may not use (15 atoms): 8 s on 4 vCPUs (Intel Xeon).", "r²SCAN+U single point, 25 runs: from 12 s (15 atoms, 36 k-points, spin-polarised, light settings) to 57 s (30 atoms, 24 k-points, spin-polarised, light settings) on 4 vCPUs (Intel Xeon), summing to 13 min.", "r²SCAN+U single point, 2 runs (30 atoms, spin-polarised): 11 s (24 k-points, light settings) and 48 s (120 k-points) on 16 vCPUs (Intel Xeon).", "r²SCAN+U search for the lowest filling of the orbitals, 2 runs (spin-polarised, light settings): 48 s (30 atoms, 8 k-points) and 92 s (15 atoms, 16 k-points) on 4 vCPUs (Intel Xeon).", "r²SCAN+U relaxation, 6 runs (spin-polarised): from 18 s to 58 s (both of those: 30 atoms, 36 k-points, 7 steps) on 16 vCPUs, summing to 3.6 min.", "r²SCAN+U single point with band energies, 2 runs (30 atoms, 120 k-points, spin-polarised): 33 s (bands at 76 k-points) and 57 s (bands at 26 k-points) on 16 vCPUs.", "Together these used 2.7 vCPU-hours."]}}